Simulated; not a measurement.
{"formula": "RbLaSiTe4", "space_group": "P2_1/m", "property": "Bader charges", "method": {"name": "r²SCAN+rVV10, with Bader's analysis of the density", "program": "our DFT code", "known_error": "In our tests on over 100 crystals, our DFT code's and VASP's mean charges of an element differed by 0.01 e in the median, and by about 0.3 e at most, in perchlorates, where our DFT code's match a calculation with all the electrons."}, "notes": ["A Bader charge is not an oxidation state: in a salt it's usually smaller, and in an alloy it also counts how the atoms share the space.", "Our own script averages the atoms' charges, and gives any maximum of the density on a bond between two like atoms of a non-metal or metalloid to those atoms.", "The values leave out spin–orbit coupling.", "The remaining notes are on the crystal's structure and ground state.", "The gap in r²SCAN+rVV10 is typically 20 to 30% too narrow, by our tests.", "With spin–orbit coupling a gap in r²SCAN+rVV10 is usually too narrow, so it needn't be nearer the real one than the gap without."], "values": {"mean_charges_e": {"Rb": 0.82, "La": 1.76, "Si": 0.96, "Te": -0.88}, "mean_basin_volumes_Å3": {"Rb": 30.0, "La": 24.0, "Si": 14.8, "Te": 46.7}}, "structure": {"cell": {"a": 7.274, "b": 7.53, "c": 9.866, "beta": 108.7}, "sites": [["Rb", "2e", 0.2492, 0.25, 0.0606], ["La", "2e", 0.2347, 0.25, 0.5549], ["Si", "2e", 0.7891, 0.25, 0.6825], ["Te", "2e", 0.5897, 0.25, 0.4228], ["Te", "2e", 0.5975, 0.25, 0.8508], ["Te", "4f", 0.0165, 0.5096, 0.7248]], "relaxed_in": "r²SCAN+rVV10", "starting_structure": "a calculated one from the Alexandria database"}, "ground_state": {"method": "r²SCAN+rVV10", "program": "our DFT code", "energy_above_hull_meV_per_atom": 0, "magnetic_order": "none"}, "run_times": {"this_property": ["Our DFT code, r²SCAN+rVV10 single point with Bader charges (14 atoms, 72 k-points): 11 s on 16 vCPUs (AMD EPYC)."]}}